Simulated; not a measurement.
{"formula": "Pd2CuP", "space_group": "Pnma", "property": "relaxed structure and formation energy", "method": {"name": "r²SCAN", "program": "dft", "known_error": "On compounds other than oxides and halides in our tests, it missed measured formation enthalpies by 0.06 eV per atom and volumes by 1.6% on average. Its competing phases and elements may have used any of our builds. Put on one zero, their energies agreed within 0.13 meV per atom in nine of ten, but about one magnetic run in fifty ended in another state."}, "notes": ["A learned potential took the relaxation's first steps, and DFT finished it. No distortion of lower symmetry was looked for, except any that an order of spins or orbitals brings, so the crystal may be unstable against one.", "The hull is built from a list of measured and predicted phases of these elements, in the same method. Most of those were relaxed by a learned potential and then loosely by DFT, which in a few left the potential's cell as it was.", "In our tests the cohesive energies of 22 transition metals missed by 0.4 eV per atom on average, and a compound carries its elements' errors in proportion.", "The states at the Fermi level are averaged over about 0.1 eV.", "The formation energy is relative to fcc Pd (ferromagnetic in r²SCAN, unlike the real metal; the moments lower that metal by about 10 meV per Pd atom), fcc Cu and black P (measured enthalpies usually start from red P or else from white P, which lies higher).", "Our list of phases has no other structure of this formula, so none was compared."], "structure": {"cell": {"a": 6.05, "b": 7.184, "c": 5.154}, "sites": [["Pd", "8d", 0.1633, 0.0557, 0.1803], ["Cu", "4c", 0.001, 0.25, 0.591], ["P", "4c", 0.3726, 0.25, 0.4835]], "relaxed_in": "r²SCAN", "before_relaxation": {"source": "a calculated one from the Alexandria database", "space_group": "Pnma", "cell": {"a": 6.053, "b": 7.234, "c": 5.249}, "sites": [["Pd", "8d", 0.1675, 0.0552, 0.1792], ["Cu", "4c", 0.0032, 0.25, 0.5935], ["P", "4c", 0.3757, 0.25, 0.4818]]}}, "values": {"formation_energy_eV_per_atom": -0.352, "energy_above_hull_meV_per_atom": 28, "cohesive_energy_eV_per_atom": 4.22, "band_gap_eV": 0.0, "states_at_fermi_level_per_eV_per_atom": 0.36, "unenhanced_sommerfeld_coefficient_mJ_per_K2_per_mol_of_atoms": 0.85, "density_g_per_cm3": 9.11, "volume_Å3_per_atom": 14.0, "magnetic_order": "none", "dimensions_of_bonding": 3, "is_polar": false, "nearest_neighbours_Å": {"Cu–P": 2.32, "Pd–P": 2.4}, "neighbours": {"Pd": "3 P (1 at 2.40, 1 at 2.43 and 1 at 2.45 Å), 4 Cu at 2.68 to 3.03 Å and 6 Pd at 2.79 to 3.11 Å", "Cu": "2 P at 2.32 and 2.33 Å (123° apart) and 8 Pd at 2.68 to 3.03 Å [1 more P at 3.06 Å]", "P": "2 Cu at 2.32 and 2.33 Å and 6 Pd (2 at 2.40, 2 at 2.43 and 2 at 2.45 Å)"}, "shortest_distances_of_other_pairs_Å": {"Cu–Cu": 3.44}, "lowest_mixture_of_other_formulas": [{"formula": "Pd3P", "space_group": "Pnma", "share_of_atoms": 0.6, "formation_energy_eV_per_atom": -0.509, "structure_is_from": "the Materials Project"}, {"formula": "Cu", "share_of_atoms": 0.25}, {"formula": "PdP2", "space_group": "C2/c", "share_of_atoms": 0.15, "formation_energy_eV_per_atom": -0.497, "structure_is_from": "the Materials Project"}], "energy_above_that_mixture_meV_per_atom": 28}, "notes_on_the_results": {"notes": ["Through its 3 P, Pd shares edges with 2 Pd, and corners with 11 Pd (Pd–P–Pd 73 to 138°). That count leaves out Cu.", "The relaxed crystal is itself among the listed phases, one from Alexandria.", "No lower state came from starting with parallel spins."]}, "run_times": {"relaxation_and_ground_state": ["The learned potential PET-MAD, first guess at the structure, which DFT may not use (16 atoms): 17 s on 4 vCPUs (AMD EPYC).", "r²SCAN single point, 2 runs (16 atoms): 32 s (160 k-points, light settings) and 40 s (48 k-points, spin-polarised) on 4 vCPUs (Intel Xeon).", "r²SCAN single point, 3 runs (16 atoms): from 14 s (160 k-points, spin-polarised, light settings) to 20 s (420 k-points) on 16 vCPUs (Intel Xeon), summing to 51 s.", "r²SCAN relaxation (16 atoms, 180 k-points, 6 steps): 30 s on 16 vCPUs (Intel Xeon).", "r²SCAN single point with band energies (16 atoms, 200 k-points, bands at 206 k-points): 14 s on 16 vCPUs (AMD EPYC).", "Together these used 31 vCPU-minutes."]}}